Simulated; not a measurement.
{"formula": "Tl2Ag2HfTe4", "space_group": "C2/m", "property": "spin–orbit splittings at the band edges", "method": {"name": "r²SCAN with spin–orbit coupling", "program": "dft", "known_error": "In our tests on 11 semiconductors with no atom heavier than tellurium, r²SCAN's split-off energies were typically 5% under the measured ones (in Carrier and Wei, arXiv:cond-mat/0403409), while its gaps are usually too narrow, and its spin splittings have had only one test against measurement (Sakano et al., arXiv:1205.3005)."}, "notes": ["The bands, and so the gap, were made self-consistent with spin–orbit coupling, with no atom moved.", "The crystal has an inversion, which with time reversal keeps every level twofold, so no band's spins are split.", "The remaining notes are on the crystal's structure and ground state.", "The ground state's two gaps alone don't show whether spin–orbit coupling has inverted the bands.", "r²SCAN+rVV10 puts Cu's and Ag's filled d levels too high, so such a compound's gap is typically 0.6 to 1.1 eV too narrow, and can close."], "caution": "Some of these results are doubtful; see the notes after them.", "structure": {"cell": {"a": 16.043, "b": 4.25, "c": 8.263, "beta": 111.85}, "sites": [["Tl", "4i", 0.1368, 0, 0.5876], ["Ag", "4i", 0.3129, 0, 0.0213], ["Hf", "2a", 0, 0, 0], ["Te", "4i", 0.1932, 0, 0.2125], ["Te", "4i", 0.4927, 0, 0.2384]], "relaxed_in": "r²SCAN+rVV10", "starting_structure": "a calculated one from the Alexandria database"}, "values": {"r²SCAN_gap_without_the_coupling_eV": 0.31, "r²SCAN_gap_with_the_coupling_eV": 0.24, "valence_top_at": "Γ", "conduction_bottom_at": "Γ", "valence_spin_splitting_meV": 0, "valence_spin_splitting_coefficient_α_eV_Å": 0, "conduction_spin_splitting_meV": 0, "conduction_spin_splitting_coefficient_α_eV_Å": 0}, "ground_state": {"method": "r²SCAN+rVV10", "program": "dft", "energy_above_hull_meV_per_atom": 21, "magnetic_order": "none"}, "notes_on_the_results": {"notes": ["In so narrow a gap the coupling may have inverted the bands, which this calculation doesn't check.", "Without the coupling, the valence edge at Γ has three levels within 993 meV. With it, the second pair of levels there lies 592 meV lower than the first, and the third 1.18 eV lower. The closest fit to one threefold level has a split-off energy of 562 meV. That doesn't count as a value, since levels so far apart may be unrelated, and fit by chance.", "Without the coupling, the conduction edge isn't a threefold level that lies clear of the other bands, so it gets no split-off energy."]}, "run_times": {"this_property": ["r²SCAN single point, 2 runs (9 atoms): 8 s (36 k-points) and 22 s (160 k-points) on 4 vCPUs (Intel Xeon).", "r²SCAN single point with band energies (9 atoms, 96 k-points, bands at 138 k-points): 11 s on 16 vCPUs (Intel Xeon).", "r²SCAN single point with band energies (9 atoms, 96 k-points, bands at 26 k-points): 20 s on 4 vCPUs (Intel Xeon).", "r²SCAN+SOC single point with band energies (9 atoms, 60 k-points, with a search for the band edges over many further k-points): 15 s on 16 vCPUs (Intel Xeon).", "Together these used 10 vCPU-minutes."]}}